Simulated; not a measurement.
{"formula": "Pb6SeS5", "space_group": "C2/m", "property": "orbital make-up of the electronic states", "method": {"name": "r²SCAN+rVV10, with Löwdin's projections of the states", "program": "our DFT code", "known_error": "In our tests on 61 crystals, our DFT code and VASP agreed within 0.05 eV on a centre and 1 point on a share nine times in ten, but another choice of orbitals often changes a share by 10 to 60% of itself, and typically moves a centre by 0.1 eV, or by 0.3 for an early metal's d and 0.7 for a metal's p."}, "notes": ["Our DFT code projects the states on free atoms' orbitals, made orthogonal by Löwdin's method, and our own script averages over energy, so counts and shares are approximate.", "A shell's centre is the mean energy of the middle 80% of its filled states, over all its element's atoms, and its marks are the means around their 10% and 90% points. Its count includes its share of the bonds, so a formally empty shell has one too.", "Energies are from the valence-band top, and states are counted down to −17 eV. A shell may have gaps between its marks, so its centre is a mean and needn't be a level. Weight in a distant band can pull a mark far out, and the centre too.", "The shares of the highest filled and the lowest empty state are means over any states that are degenerate with them. Those within 0.3 eV can differ, since a flatter band nearby can outweigh that state.", "The rest of the states lies in shells that aren't named, such as most elements' outer s, or in no orbital, as between the atoms.", "These states are calculated without spin–orbit coupling, which would split Pb 6p and Se 4p, and could mix or swap the make-up of the band edges.", "The remaining notes are on the crystal's structure and ground state.", "The ground state's two gaps alone don't show whether spin–orbit coupling has inverted the bands.", "Without spin–orbit coupling, the gap in r²SCAN+rVV10 of a compound of Pb, Bi or Po can be far wider than the real one, as it is in PbTe and Bi₂Te₃.", "With spin–orbit coupling a gap in r²SCAN+rVV10 is usually too narrow, unless the bands are inverted, so it needn't be nearer the real one than the gap without."], "values": {"filled_shells": {"Pb 6s": {"electrons_per_atom": 1.9, "centre_eV": -7.48, "lower_mark_eV": -9.8, "upper_mark_eV": -1.6}, "Pb 6p": {"electrons_per_atom": 1.5, "centre_eV": null, "lower_mark_eV": null, "upper_mark_eV": -1.8}, "Se 4p": {"electrons_per_atom": 4.6, "centre_eV": -2.57, "lower_mark_eV": -5.9, "upper_mark_eV": -1.0}, "S 3p": {"electrons_per_atom": 4.7, "centre_eV": -2.75, "lower_mark_eV": -5.8, "upper_mark_eV": -1.1}}, "shares_within_0.3_eV_of_the_valence_band_top_percent": {"S 3p": 52, "Pb 6s": 25, "Se 4p": 12, "Pb 6p": 8, "the rest": 3}, "shares_within_0.3_eV_of_the_conduction_band_bottom_percent": {"Pb 6p": 70, "S 3p": 5, "Pb 6s": 1, "Se 4p": 1, "the rest": 23}, "shares_of_the_highest_filled_state_percent": {"S 3p": 56, "Pb 6s": 29, "Se 4p": 13, "the rest": 2}, "shares_of_the_lowest_empty_state_percent": {"Pb 6p": 74, "the rest": 26}}, "structure": {"cell": {"a": 7.317, "b": 12.682, "c": 7.319, "beta": 109.51}, "sites": [["Pb", "4i", 0.2546, 0, 0.7455], ["Pb", "8j", 0.2459, 0.3303, 0.7476], ["Se", "2a", 0, 0, 0], ["S", "2d", 0, 0.5, 0.5], ["S", "4g", 0, 0.3321, 0], ["S", "4h", 0, 0.1639, 0.5]], "relaxed_in": "r²SCAN+rVV10", "starting_structure": "a calculated one from the Alexandria database"}, "ground_state": {"method": "r²SCAN+rVV10", "program": "our DFT code", "energy_above_hull_meV_per_atom": 3, "magnetic_order": "none"}, "notes_on_the_results": {"notes": ["Part of Pb 6p lies far down, among the s bands, which pull its lower mark down to −12.9 eV, and can pull its centre too, which comes out at −4.53 eV, so neither is given as a value."]}, "run_times": {"this_property": ["Our DFT code, r²SCAN+rVV10 single point with density of states (12 atoms, 5×5×5 k-mesh, 648-point k-mesh for the density of states): 51 s on 16 vCPUs (Intel Xeon)."]}}